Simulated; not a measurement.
{"formula": "LiNbIrIn", "space_group": "F-43m", "property": "elastic stiffness", "method": {"name": "r²SCAN, from the stresses under strains of about 1% with the atoms relaxed, at 0 K", "program": "dft", "known_error": "In our tests of r²SCAN on semiconductors and insulators without moments, the bulk modulus was typically 6% from the measured one (167 crystals), and the shear modulus 4%, mostly too high (57)."}, "notes": ["The constants are the independent ones, in Voigt's notation.", "The first three moduli are a polycrystal's, as Hill's means of Reuss's and Voigt's bounds, and they give the sound speeds and the Debye temperature. The hydrostatic bulk modulus is a single crystal's, in the limit of zero pressure. The minimum conductivity is Cahill's estimate of what vibrations alone would carry in the same solid fully disordered, at high temperature, and isn't the crystal's.", "An elastically stable crystal can still have unstable vibrations.", "The values leave out spin–orbit coupling.", "The remaining notes are on the crystal's structure and ground state.", "In an intermetallic compound, boride, carbide or silicide of a transition metal, the gap in r²SCAN can be too wide as well as too narrow."], "structure": {"cell": {"a": 6.331}, "sites": [["Li", "4a", 0, 0, 0], ["Nb", "4c", 0.25, 0.25, 0.25], ["Ir", "4b", 0.5, 0.5, 0.5], ["In", "4d", 0.75, 0.75, 0.75]], "relaxed_in": "r²SCAN", "starting_structure": "a calculated one from the Open Quantum Materials Database"}, "values": {"bulk_modulus_GPa": 167, "shear_modulus_GPa": 75.8, "young_modulus_GPa": 198, "poisson_ratio": 0.3, "elastically_stable": true, "elastic_constants_GPa": {"C11": 234, "C12": 134, "C44": 101}, "density_g_per_cm3": 10.7, "hydrostatic_bulk_modulus_GPa": 167, "bulk_modulus_bounds_GPa": [167, 167], "shear_modulus_bounds_GPa": [71.5, 80.2], "universal_anisotropy_index": 0.61, "bulk_over_shear_modulus": 2.2, "young_moduli_along_x_y_z_GPa": [136, 136, 136], "linear_compressibilities_along_x_y_z_per_TPa": [2.0, 2.0, 2.0], "longitudinal_sound_speed_km_per_s": 5.02, "transverse_sound_speed_km_per_s": 2.67, "mean_sound_speed_km_per_s": 2.98, "debye_temperature_K": 353, "minimum_lattice_thermal_conductivity_W_per_m_K": 0.91}, "ground_state": {"method": "r²SCAN", "program": "dft", "energy_above_hull_meV_per_atom": 0, "magnetic_order": "none"}, "run_times": {"this_property": ["r²SCAN relaxation in a fixed cell for the elastic constants, 2 runs (4 atoms, 9×9×9 k-mesh, 4 steps): 28 to 30 s each on 4 vCPUs (Intel Xeon)."]}}